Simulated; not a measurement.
{"formula": "Pd3Se4", "space_group": "C2/m", "property": "band gap", "method": {"name": "HSE06, without phonons or spin–orbit coupling", "program": "dft", "known_error": "In our tests HSE06 closed several narrow gaps, of up to 0.3 eV, and an optical one of 0.75 eV. A zero can also be false where the real crystal has a lower symmetry."}, "notes": ["The calculation keeps the crystal's symmetry, so it could miss a gap that needs orbitals or charges to order, or atoms to pair."], "structure": {"cell": {"a": 12.82, "b": 3.835, "c": 6.406, "beta": 118.91}, "sites": [["Pd", "2a", 0, 0, 0], ["Pd", "4i", 0.2616, 0, 0.2826], ["Se", "4i", 0.1162, 0, 0.4557], ["Se", "4i", 0.3612, 0, 0.0161]], "relaxed_in": "r²SCAN", "starting_structure": "a calculated one from the Alexandria database"}, "values": {"band_gap_eV": 0.0}, "ground_state": {"method": "r²SCAN", "program": "dft", "energy_above_hull_meV_per_atom": 46, "band_gap_eV": 0.0, "magnetic_order": "none"}, "notes_on_the_results": {"notes": ["The remaining notes are on the crystal's structure and ground state.", "Another structure of this formula, one built by analogy with a form of Ni₃Se₄, in space group Fd-3m, lies 10 meV per atom below the crystal."]}, "run_times": {"this_property": ["HSE06 single point with band energies (7 atoms, 135 k-points, bands at 15 k-points): 3.9 min on 16 vCPUs (AMD EPYC).", "HSE06 single point (7 atoms, 135 k-points): 65 s on 16 vCPUs (AMD EPYC).", "Together these used 79 vCPU-minutes."]}}